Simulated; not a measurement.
{"series": "CH3OH* → CH2OH* + H* on Ir(111)", "what_changes": "the layer that covers the face", "about": "These values are gathered from the members' own records, and the series may have further members that aren't given here. A pair of members is compared in the methods that have both. The methods disagree on it if two put it in opposite orders, each by more than any stated margin, and it's otherwise too close to tell if one is within that margin. Signs are counted likewise. A percentage is null where the mean size is within the margin. Agreement between methods doesn't show that they're right.", "quantities": [{"quantity": "the top above the free molecule, in eV", "methods_and_checks": ["Plane-wave PAW DFT. rev-vdW-DF2 made the structures and vibrations, from starts that learned potentials proposed, and r²SCAN+rVV10, optB88-vdW and RPBE are single points on those structures. optB88-vdW is close kin to rev-vdW-DF2, so their agreement shows little. RPBE has no dispersion, so it binds large fragments too weakly, to the slab and to each other. A star marks what is adsorbed. Energies are electronic, with no zero-point energy unless they say so. PET-MAD ran with D3 dispersion. A covered cell keeps its whole layer, and no barrier to getting through that is counted. Against 15 barriers of small molecules on Ru, Rh, Ir and NiAl, derived from measurements (three are those of functionals that match molecular beams, one of them RPBE), the mean absolute error was 0.41 eV (46% of the mean size) in rev-vdW-DF2, 0.50 (55%) in r²SCAN+rVV10, 0.35 (39%) in optB88-vdW and 0.16 (18%) in RPBE. On average rev-vdW-DF2 put the 7 from the gas 0.56 eV (77%) too low, the 5 splittings on the surface 0.29 eV (31%) too low and the 3 recombinations 0.28 eV (22%) too high. In rev-vdW-DF2, 29 differences between them of over 0.2 eV (0.87 on average) were 58% off, and 86% had the right sign. So rev-vdW-DF2 missed our pass mark (0.2 eV and 25%, with differences under 50% off and 85% right in sign). RPBE met it. Trends between faces are barely tested. No measured case had a halogen, a precursor or a large ligand, or was on Mo or a silicide. That check is of clean faces. Among spectators only two values were checked, water's binding among O on Ru and CO's barrier to burning among O on Rh (with 0.44 of a layer, against the measured 0.5), and the mean absolute error was 0.18 eV (20% of the mean size) in rev-vdW-DF2, 0.33 (37%) in r²SCAN+rVV10, 0.18 (21%) in optB88-vdW and 0.27 (30%) in RPBE. These are too few for a pass."], "members": [{"member": "none", "rev-vdW-DF2": 0.02, "r²SCAN+rVV10": -0.15, "optB88-vdW": 0.08, "RPBE": 0.71}, {"member": "(Cp)*, 3 in the cell, or 1.9 a nm² (Cp is cyclopentadienyl, C5H5)", "note": "Its own record lists doubts. ", "rev-vdW-DF2": 0.19, "r²SCAN+rVV10": 0.03, "optB88-vdW": 0.23, "RPBE": 0.99}, {"member": "(EtCp)*, 3 in the cell, or 1.9 a nm² (EtCp is ethylcyclopentadienyl, C7H9)", "note": "Its own record lists doubts.", "rev-vdW-DF2": 0.15, "r²SCAN+rVV10": 0.01, "optB88-vdW": 0.15, "RPBE": 1.02}, {"member": "(MeCp)*, 3 in the cell, or 1.9 a nm² (MeCp is methylcyclopentadienyl, C6H7)", "note": "Its own record lists doubts.", "rev-vdW-DF2": 0.22, "r²SCAN+rVV10": 0.07, "optB88-vdW": 0.26, "RPBE": 1.11}, {"member": "acac*, 3 in the cell, or 1.9 a nm² (acac is acetylacetonate, C5H7O2)", "note": "Its own record lists doubts.", "rev-vdW-DF2": -0.13, "r²SCAN+rVV10": -0.3, "optB88-vdW": -0.11, "RPBE": 0.68}, {"member": "hfac*, 3 in the cell, or 1.9 a nm² (hfac is hexafluoroacetylacetonate, C5HO2F6)", "note": "Its own record lists doubts.", "rev-vdW-DF2": 0.03, "r²SCAN+rVV10": -0.24, "optB88-vdW": 0.03, "RPBE": 1.24}, {"member": "Me-amd*, 4 in the cell, or 2.5 a nm² (Me-amd is N,N'-dimethylacetamidinate, C4H9N2)", "rev-vdW-DF2": 0.12, "r²SCAN+rVV10": -0.04, "optB88-vdW": 0.14, "RPBE": 1.15}, {"member": "CH2CHCH2*, 3 in the cell, or 2.9 a nm²", "rev-vdW-DF2": 0.3, "r²SCAN+rVV10": 0.14, "optB88-vdW": 0.39, "RPBE": 1.4}, {"member": "PF3*, 3 in the cell, or 2.9 a nm²", "note": "Its own record lists doubts.", "rev-vdW-DF2": 0.0, "r²SCAN+rVV10": -0.15, "optB88-vdW": 0.02, "RPBE": 0.79}, {"member": "acac*, 5 in the cell, or 3.1 a nm² (acac is acetylacetonate, C5H7O2)", "note": "Its own record lists doubts. ", "rev-vdW-DF2": 0.91, "r²SCAN+rVV10": 0.66, "optB88-vdW": 0.87, "RPBE": 2.18}, {"member": "CO*, 4 in the cell, or 3.9 a nm²", "note": "Its own record lists doubts.", "rev-vdW-DF2": 0.28, "r²SCAN+rVV10": 0.03, "optB88-vdW": 0.36, "RPBE": 1.28}, {"member": "F*, 4 in the cell, or 3.9 a nm²", "note": "Its own record lists doubts.", "rev-vdW-DF2": -0.75, "r²SCAN+rVV10": -1.07, "optB88-vdW": -0.68, "RPBE": 0.28}, {"member": "CO*, 8 in the cell, or 7.8 a nm²", "note": "Its own record lists doubts. ", "rev-vdW-DF2": 0.59, "r²SCAN+rVV10": 0.34, "RPBE": 1.89}, {"member": "Cl*, 8 in the cell, or 7.8 a nm²", "note": "Its own record lists doubts. ", "rev-vdW-DF2": 0.47, "r²SCAN+rVV10": 0.35, "optB88-vdW": 0.46, "RPBE": 1.48}, {"member": "O*, 10 in the cell, or 9.7 a nm²", "note": "Its own record lists doubts. ", "r²SCAN+rVV10": 0.55, "optB88-vdW": 0.73, "RPBE": 1.53}, {"member": "F*, 14 in the cell, or 13.6 a nm²", "note": "Its own record lists doubts.", "rev-vdW-DF2": -1.31, "r²SCAN+rVV10": -1.74, "optB88-vdW": -1.27, "RPBE": 0.05}]}]}